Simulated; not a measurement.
{"formula": "YSn", "space_group": "Cmcm", "property": "magnetic moments under pressure", "method": {"name": "r²SCAN, from cells of slightly less and more volume with the shape and atoms relaxed, at 0 K", "program": "dft", "known_error": "In our tests of r²SCAN on three strongly magnetic metals, the net moment's fall with pressure was within 12% of the measured one in two of them, but three times too small in YFe₂, and in 29 crystals whose d ln m/d ln V was 1 or more, another meta-GGA found no magnetic order in half, and typically differed by a factor of two in the rest."}, "notes": ["The values leave out spin–orbit coupling."], "caution": "The crystal's structure or ground state is in some doubt; see the notes after the results.", "structure": {"cell": {"a": 4.557, "b": 13.9, "c": 6.985}, "sites": [["Y", "4c", 0, 0.0432, 0.25], ["Y", "4c", 0, 0.7783, 0.25], ["Sn", "8f", 0, 0.3927, 0.0375]], "relaxed_in": "r²SCAN", "starting_structure": "a calculated one from the Alexandria database"}, "values": {"log_moment_slope_with_log_volume": 0.54, "hydrostatic_bulk_modulus_GPa": 67.9}, "ground_state": {"method": "r²SCAN", "program": "dft", "energy_above_hull_meV_per_atom": 33, "magnetic_order": "ferromagnetic", "kind_of_order_is_decided_in_this_method": false}, "notes_on_the_results": {"notes": ["With 2% less and more volume (steps of 0.02 in ln V), and the shape and atoms relaxed, in the same magnetic order, the pressure changes by +1.42 and −1.30 GPa, which is a bulk modulus of 67.9 GPa. Each 1% of volume changes a by 0.32%, b by 0.39% and c by 0.29%.", "The integral of the spin density's size, which is 0.06 μB per atom, changes by −1.35% when squeezed and by +0.82% when stretched, so d ln m/d ln V is 0.54. The net moment changes by −0.001 and +0.001 μB per formula unit.", "The remaining notes are on the crystal's structure and ground state.", "The crystal lies 33 meV per atom above another structure of this formula, one built by analogy in space group Cmcm too but with its atoms arranged differently.", "DFT often gives a metal weak moments that the real one lacks, so this one's may not be real."]}, "run_times": {"this_property": ["r²SCAN relaxation in a fixed cell, 6 runs (8 atoms, 432 k-points, spin-polarised): from 26 s to 66 s (both of those: 4 steps) on 16 vCPUs, summing to 5.1 min."]}}